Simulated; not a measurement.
{"formula": "CsAlPH", "space_group": "P6_3mc", "property": "spin–orbit splittings at the band edges", "method": {"name": "r²SCAN with spin–orbit coupling", "program": "dft", "known_error": "In our tests on 11 semiconductors with no atom heavier than tellurium, r²SCAN's split-off energies were typically 5% under the measured ones (in Carrier and Wei, arXiv:cond-mat/0403409), while its gaps are usually too narrow, and its spin splittings have had only one test against measurement (Sakano et al., arXiv:1205.3005)."}, "notes": ["The bands, and so the gap, were made self-consistent with spin–orbit coupling, with no atom moved.", "Coordinates of k are in the reciprocal axes of the conventional cell.", "The remaining notes are on the crystal's structure and ground state.", "The gap in r²SCAN is typically 20 to 30% too narrow, by our tests."], "values": {"r²SCAN_gap_without_the_coupling_eV": 2.06, "r²SCAN_gap_with_the_coupling_eV": 2.04, "valence_top_at": "near k = (0.03, 0, 0)", "conduction_bottom_at": "M", "valence_spin_splitting_meV": 18, "conduction_spin_splitting_meV": 0, "conduction_spin_splitting_coefficient_α_eV_Å": "under 0.05"}, "structure": {"cell": {"a": 4.002, "c": 13.532}, "sites": [["Cs", "2b", "1/3", "2/3", 0], ["Al", "2a", 0, 0, 0.244], ["P", "2b", "1/3", "2/3", 0.2955], ["H", "2a", 0, 0, 0.1218]], "relaxed_in": "r²SCAN", "starting_structure": "a guess, made by putting other elements into another crystal's structure, and relaxing or resizing it with learned potentials"}, "ground_state": {"method": "r²SCAN", "program": "dft", "energy_above_hull_meV_per_atom": 7, "magnetic_order": "none"}, "notes_on_the_results": {"notes": ["Without the coupling, neither edge is a threefold level that lies clear of the other bands, so no split-off energy is given.", "Spins at the valence edge: the band's two branches lie 18 meV apart. The edge lies 0.050 Å⁻¹ from Γ, where time reversal makes them meet, and 19 meV higher than the band there. That is more than the splitting, so the edge has been moved by something else, and no linear coefficient describes it. Close to Γ the band's branches part by 2αk, with α of 0.34 eV Å across [0 0 1] and next to nothing along it, which doesn't count as the edge's.", "Spins at the conduction edge: the band's two branches lie within 1 meV of each other. Near M they have no splitting that is linear in k, or one with a coefficient under 0.05 eV Å. The fit gives about 0.005, which is too small to be resolved here."]}, "run_times": {"this_property": ["r²SCAN+SOC single point with band energies (8 atoms, 72 k-points, with a search for the band edges over many further k-points): 9 s on 16 vCPUs (Intel Xeon)."]}}